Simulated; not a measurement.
{"formula": "ScCrP", "space_group": "P-62m", "property": "Bader charges", "method": {"name": "r²SCAN, with Bader's analysis of the density", "program": "our DFT code", "known_error": "In our tests on over 100 crystals, our DFT code's and VASP's mean charges of an element differed by 0.01 e in the median, and by about 0.3 e at most, in perchlorates, where our DFT code's match a calculation with all the electrons."}, "notes": ["A Bader charge is not an oxidation state: in a salt it's usually smaller, and in an alloy it also counts how the atoms share the space.", "Our own script averages the atoms' charges, and gives any maximum of the density on a bond between two like atoms of a non-metal or metalloid to those atoms.", "Electrons between the atoms, as in an electride, count as an atom's unless the density has a maximum there.", "The remaining notes are on the crystal's structure and ground state.", "r²SCAN puts the magnetic metals Cr, Fe and Co too low in energy beside many of their compounds, so one that has been made can seem unstable, most of all where that element is among its competing phases.", "A non-collinear magnetic order, of which none was calculated, may be lower.", "r²SCAN can give a metal moments that are too large, or that the real one lacks, and can choose the wrong order."], "caution": "The crystal's structure or ground state is in some doubt; see the notes after the results.", "values": {"mean_charges_e": {"Sc": 1.51, "Cr": 0.37, "P": -1.88}, "mean_basin_volumes_Å3": {"Sc": 10.5, "Cr": 13.3, "P": 21.4}}, "structure": {"cell": {"a": 6.598, "c": 3.598}, "sites": [["Sc", "3f", 0.4048, 0, 0], ["Cr", "3g", 0.7587, 0, 0.5], ["P", "1a", 0, 0, 0], ["P", "2d", "1/3", "2/3", 0.5]], "relaxed_in": "r²SCAN", "starting_structure": "a calculated one from the Open Quantum Materials Database"}, "ground_state": {"method": "r²SCAN", "program": "our DFT code", "energy_above_hull_meV_per_atom": 151, "magnetic_order": "antiferromagnetic"}, "notes_on_the_results": {"notes": ["The remaining notes are on the crystal's structure and ground state.", "In its magnetic order, a distortion shifts atoms by up to 0.02 Å, which is averaged out in the structure that is given."]}, "run_times": {"this_property": ["Our DFT code, r²SCAN single point with Bader charges (18 atoms, 512 k-points, spin-polarised): 89 s on 16 vCPUs (Intel Xeon)."]}}